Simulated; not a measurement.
{"formula": "VRuIrGa", "space_group": "F-43m", "property": "Mössbauer parameters", "of": {"nucleus": "193Ir"}, "method": {"name": "r²SCAN", "program": "dft", "known_error": "In our tests its isomer shifts missed 7 measured ones by 0.12 mm/s on average, of a range of 2.5, but none was in an alloy."}, "notes": ["The parameters are for atoms at rest. They are calculated with harder PAW data than usual. Velocities are for the γ ray of 73 keV.", "The hyperfine field rests on the calculated magnetic order, leaves out its orbital and dipolar parts, which can be as large, and isn't given as a value. It has hardly been tested at this nucleus, and may be several times off.", "The isomer shift is against Ir metal, from the density at the nucleus by a straight line that is fitted to the measured shifts of 7 sites. So few sites make the known error itself unsure, and five of them are complex ions, which we calculated in salts of our own choice.", "The values leave out spin–orbit coupling.", "The remaining notes are on the crystal's structure and ground state.", "r²SCAN can give a metal moments that are too large, or that the real one lacks, and can choose the wrong order."], "caution": "The crystal's structure or ground state is in some doubt; see the notes after the results.", "structure": {"cell": {"a": 6.013}, "sites": [["V", "4a", 0, 0, 0], ["Ru", "4c", 0.25, 0.25, 0.25], ["Ir", "4d", 0.75, 0.75, 0.75], ["Ga", "4b", 0.5, 0.5, 0.5]], "relaxed_in": "r²SCAN", "starting_structure": "a calculated one from the Alexandria database"}, "values": {"sites": {"Ir": {"isomer_shift_mm_per_s": 0.03, "quadrupole_splitting_mm_per_s": 0, "contact_hyperfine_field_T": null}}}, "ground_state": {"method": "r²SCAN", "program": "dft", "energy_above_hull_meV_per_atom": 35, "magnetic_order": "ferromagnetic", "kind_of_order_is_decided_in_this_method": false}, "notes_on_the_results": {"notes": ["At Ir the calculation gives a contact hyperfine field of −8.2 T, counted as positive along the crystal's net spin moment.", "By Löwdin's projections, Ir's d orbitals hold 8.01 electrons. These counts move charge from anions to cations, so they compare only between sites with like neighbours, and to about 0.03 electron.", "The remaining notes are on the crystal's structure and ground state.", "The magnetic order is undecided, since the lowest states are too close to rank with confidence."]}, "run_times": {"this_property": ["r²SCAN single point with electric field gradients (4 atoms, 26×26×26 k-mesh, spin-polarised, 800 eV cutoff): 2.0 min on 16 vCPUs (Intel Xeon).", "r²SCAN single point with electric field gradients (4 atoms, 19×19×19 k-mesh, spin-polarised, 800 eV cutoff): 2.7 min on 4 vCPUs (Intel Xeon).", "r²SCAN single point (4 atoms, 16×16×16 k-mesh, spin-polarised): 46 s on 4 vCPUs (Intel Xeon).", "Together these used 45 vCPU-minutes."]}}